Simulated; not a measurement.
{"formula": "BaGe4O9", "space_group": "P321", "property": "quasiparticle band gap", "method": {"name": "G₀W₀ from r²SCAN, without phonons or spin–orbit coupling, but for the values that name the coupling", "program": "dft", "known_error": "In our tests on 25 oxides such as SnO₂, CaO and LaAlO₃, G₀W₀ from r²SCAN missed 12 measured band gaps by 0.4 eV on average, either way, and lay 0.3 above 13 edges of absorption."}, "notes": ["For the gap with spin–orbit coupling, each band edge is moved as the coupling moves it in r²SCAN.", "Excitons absorb light below this gap: by some tens of meV in a covalent semiconductor, by up to several tenths of an eV in an oxide, and by 1 to 4 eV where molecular ions or separate groups, such as NO₂⁻ or VO₄³⁻, hold them.", "The DFT code gives the quasiparticle levels, and our own scripts extrapolate them in plane waves and k-points and interpolate them onto a denser mesh of k-points."], "caution": "Some of these results are doubtful; see the notes after them.", "structure": {"cell": {"a": 11.649, "c": 4.755}, "sites": [["Ba", "3e", 0.332, 0, 0], ["Ge", "1a", 0, 0, 0], ["Ge", "2d", "1/3", "2/3", 0.1011], ["Ge", "3f", 0.821, 0, 0.5], ["Ge", "6g", 0.1498, 0.6625, 0.5916], ["O", "3f", 0.5179, 0, 0.5], ["O", "6g", 0.0636, 0.1518, 0.2352], ["O", "6g", 0.1115, 0.7868, 0.6916], ["O", "6g", 0.182, 0.5885, 0.8752], ["O", "6g", 0.2502, 0.5137, 0.3256]], "relaxed_in": "r²SCAN", "starting_structure": "a calculated one from the Materials Project"}, "values": {"band_gap_eV": 6.16, "gap_type": "indirect, but nearly direct", "valence_top_at": "M", "conduction_bottom_at": "Γ", "least_direct_gap_eV": 6.17, "least_direct_gap_at": "Γ", "numerical_error_eV": 0.07, "quasiparticle_weight_at_valence_top": 0.78, "quasiparticle_weight_at_conduction_bottom": 0.84, "gap_between_the_same_states_in_r²SCAN_eV": 4.05, "gap_between_the_same_states_with_bare_exchange_eV": 13.9, "band_gap_with_spin_orbit_eV": 6.16, "least_direct_gap_with_spin_orbit_eV": 6.17}, "ground_state": {"method": "r²SCAN", "program": "dft", "energy_above_hull_meV_per_atom": 0, "band_gap_eV": 4.04, "magnetic_order": "none"}, "notes_on_the_results": {"notes": ["Other k-points, in another valley or along a flat band, lie so near an edge in energy that whether the gap is direct is too close to tell. Taken at face value, the valence band is 0.01 eV lower at Γ than at M.", "In r²SCAN the valence-band top is at Γ, where G₀W₀'s band is too near its own top to tell which is higher.", "On 9 k-points, with the screening and the empty bands cut off at 100 eV, G₀W₀'s gap is an unconverged 5.83 eV. Extrapolating the mesh, from 3 and 9 points, changes that by 0.00 eV. Extrapolating the basis, by runs with harder PAW files and cutoffs of up to 260 eV on a coarser mesh, and by a remainder that is fitted to higher cutoffs in small cells, changes it by +0.33 eV. An edge lies between the mesh's points, where the correction is interpolated. The numerical error is about ±0.07 eV, mostly from the basis.", "Spin–orbit coupling changes r²SCAN's gap by under 0.02 eV."]}, "run_times": {"this_property": ["G₀W₀@r²SCAN quasiparticle energies with their ground state, 3 runs (42 atoms): from 69 s (2 k-points, 1,449 bands, 100 eV screening cutoff) to 2.5 min (2 k-points, 1,545 bands, 105 eV screening cutoff) on 4 vCPUs (AMD EPYC), summing to 5.6 min.", "G₀W₀@r²SCAN quasiparticle energies with their ground state, 2 runs (42 atoms): 65 s (9 k-points, 1,449 bands, 100 eV screening cutoff) and 1.8 min (2 k-points, 2,870 bands, 165 eV screening cutoff) on 16 vCPUs (AMD EPYC).", "G₀W₀@r²SCAN quasiparticle energies with their ground state (42 atoms, 2 k-points, 5,500 bands, 260 eV screening cutoff): 3.6 min on 60 vCPUs (AMD EPYC).", "r²SCAN single point with band energies (42 atoms, 20 k-points, bands at 3 k-points): 29 s on 4 vCPUs (AMD EPYC).", "r²SCAN+SOC single point with band energies (42 atoms, 20 k-points, with a search for the band edges over many further k-points): 66 s on 16 vCPUs (AMD EPYC).", "Together these used 5.0 vCPU-hours."]}}